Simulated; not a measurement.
{"material": "VSn₂ on InGaP₂(001)", "family": "metallic compounds on III–V and II–VI semiconductors", "design": {"semiconductor": "InGaP2", "face": "(001)", "contact": "VSn2"}, "name": "VSn₂ on InGaP₂(001)", "semiconductor": "InGaP2", "semiconductor_face": "(001)", "contact": "VSn2", "contact_structure": "relaxed from COD 1528218", "contact_space_group": "Fddd", "spin": "none, so any magnetic order is left out", "terminating_element": null, "segregated_element": null, "method": "Periodic cells of alternating semiconductor and contact, each with two interfaces and its own orientation of the contact, which takes the strain. The learned potential PET-MAD chose each cell's endings and arrangement. Our DFT code then relaxed all but the semiconductor's middle in r²SCAN (PAW, 480 eV). A barrier joins r²SCAN's Fermi level to the bulk's HSE06 band edges through the electrostatic potential in that middle, with spin–orbit coupling in the valence edge. It and the interface energy are means of the cell's two interfaces. The interface energy is against the bulk semiconductor and the strained contact, whose strain energy is the learned potential's, at the chemical potentials given, which are in the middle of any range that is left free, and against the pure element for any added atoms. That with no reservoir has each cell at the potentials that favour it least, of those that the two crystals allow with the difference between the two mixed elements held as given. A relaxation has settled once its forces are under 0.12 eV/Å and the next step promises under 0.03 eV, or once they are under 0.35 eV/Å and two steps have gained under 0.03 eV.", "check_against_measurements": {"summary": "This method failed its comparison with measurements on such contacts. Against 47 published barriers of cleanly laid contacts on III–V crystals, nearly all pure metals and two on an antimony-covered face, it was 0.30 eV off (root mean square), and 0.19 eV too low on average. The difference between two contacts on one crystal was 0.22 eV off, which is worse than the 0.17 eV of predicting none, though the difference between two semiconductors under one metal did beat that. These compounds, the ordered alloys and interface energies are unchecked. So these values are this method's, and aren't known to be a real contact's.", "properties": {}}, "notes": ["every interface is clean and at 0 K; the search lets the outer 3 to 4 Å of each crystal mix, which for a reactive metal can take up most or all of the contact, as that may be only 11 Å thick", "the search is short and can miss the lowest arrangement, and the barriers have no image lowering or band bending", "the k-mesh is shifted to leave out the zone's centre, so states at a band's very edge aren't sampled; a negative barrier means that the Fermi level lies in the band, and its size is rough", "VASP supplied the band edges' small steps from the k-mesh to the true extrema, and the spin–orbit shift", "the two mixed elements' chemical potentials differ as the energies of formation of InP and GaP do, or as nearly as the contact allows", "InGaP₂ is an ordered crystal, which stands for the alloy with equal parts"], "caution": "Some of these results are doubtful; see the notes after them.", "electron_barrier_eV": 0.97, "hole_barrier_eV": 0.77, "hse06_band_gap_eV": 1.73, "interface_energy_J_per_m2": 0.77, "interface_energy_with_no_reservoir_J_per_m2": 0.8, "values_are": "means over the cells", "cells_without_a_result": 0, "barrier_standard_error_eV": 0.1, "barrier_standard_error_is": "from the 0.14 eV by which such a contact's cells usually scatter", "chemical_potentials_against_the_elements_eV": {"In": -0.35, "Ga": -0.64, "P": -0.35, "V": -0.15, "Sn": -0.08}, "cells": [{"contact_face": "(001)", "contact_strains_percent": [2.8, 0.2], "area_angstrom2": 80.1, "formula": "Ga20In25P45Sn36V20", "electron_barrier_eV": 0.92, "hole_barrier_eV": 0.81, "interface_energy_J_per_m2": 0.78, "k_mesh": [6, 2, 1], "largest_force_eV_per_angstrom": 0.115, "relaxation_settled": true, "thickest_mixed_layer_angstrom": 1.1, "contact_atoms": 56, "contact_atoms_over_3.6_angstrom_from_the_semiconductors": 36, "structure_from_the_learned_potential": {"lattice_angstrom": [[4.002, 4.002, 0.0], [-12.006, 8.004, 0.0], [1.693, -3.029, 40.421]], "species": ["Sn", "Sn", "Sn", "Sn", "Sn", "Sn", "Sn", "Sn", "Sn", "V", "V", "V", "V", "V", "V", "Sn", "Sn", "Sn", "P", "P", "P", "P", "V", "P", "V", "In", "In", "In", "In", "In", "P", "P", "P", "P", "P", "Ga", "Ga", "Ga", "Ga", "Ga", "P", "P", "P", "P", "P", "In", "In", "In", "In", "In", "P", "P", "P", "P", "P", "Ga", "Ga", "Ga", "Ga", "Ga", "P", "P", "P", "P", "P", "In", "In", "In", "In", "In", "P", "P", "P", "P", "P", "Ga", "Ga", "Ga", "Ga", "Ga", "P", "P", "P", "P", "P", "In", "In", "In", "In", "In", "P", "P", "P", "P", "P", "Ga", "Ga", "Ga", "Ga", "Ga", "P", "P", "P", "P", "P", "In", "In", "In", "In", "In", "Sn", "Sn", "Sn", "Sn", "Sn", "Sn", "Sn", "Sn", "Sn", "V", "V", "V", "V", "V", "V", "Sn", "Sn", "Sn", "Sn", "Sn", "Sn", "Sn", "Sn", "Sn", "Sn", "Sn", "Sn", "V", "V", "V", "V", "V", "V", "Sn", "Sn", "Sn"], "cartesian_positions_angstrom": [[-0.146, 3.67, -15.928], [2.97, 4.516, -15.855], [-2.413, 5.883, -15.842], [-7.711, 7.238, -15.838], [-6.81, 10.404, -15.801], [-5.51, 4.979, -15.822], [-4.678, 8.027, -14.594], [-9.909, 9.482, -14.319], [-3.226, 2.827, -14.313], [1.331, 4.189, -13.645], [-1.133, 4.802, -13.552], [-9.24, 6.71, -13.507], [-6.692, 6.085, -13.501], [-3.943, 5.455, -13.367], [-7.907, 11.523, -13.205], [-0.54, 2.126, -12.937], [-1.884, 7.436, -12.899], [-7.356, 8.866, -12.822], [-4.286, 9.065, -12.049], [-5.284, 6.801, -11.788], [-2.458, 4.661, -11.575], [2.31, 3.788, -11.54], [-0.071, 4.361, -11.518], [-10.143, 7.681, -11.447], [-7.804, 6.945, -10.961], [-1.963, 2.208, -10.106], [-6.303, 9.489, -9.903], [-10.04, 9.821, -9.914], [-1.988, 6.464, -9.755], [-5.814, 5.3, -9.694], [-8.054, 6.1, -8.509], [0.097, 5.985, -8.387], [-0.052, 1.984, -8.39], [-8.119, 10.008, -8.249], [-3.927, 5.998, -8.206], [-8.064, 8.001, -7.014], [-3.908, 3.974, -6.97], [-4.028, 8.062, -7.051], [-0.048, 0.023, -7.01], [0.05, 3.983, -7.08], [-10.045, 7.994, -5.709], [-1.989, 8.012, -5.744], [-6.027, 8.017, -5.738], [1.983, 4.002, -5.703], [-1.917, 3.991, -5.705], [-6.003, 10.005, -4.164], [-2.001, 6.003, -4.164], [-6.003, 6.003, -4.164], [2.001, 2.001, -4.164], [-2.001, 2.001, -4.164], [-8.004, 6.003, -2.616], [0.0, 6.003, -2.616], [-4.002, 6.003, -2.616], [-8.004, 10.005, -2.616], [0.0, 2.001, -2.616], [-8.004, 8.004, -1.308], [-4.002, 4.002, -1.308], [-4.002, 8.004, -1.308], [0.0, 0.0, -1.308], [0.0, 4.002, -1.308], [-10.005, 8.004, 0.0], [-2.001, 8.004, 0.0], [-6.003, 8.004, 0.0], [2.001, 4.002, 0.0], [-2.001, 4.002, 0.0], [-6.003, 10.005, 1.549], [-2.001, 6.003, 1.549], [-6.003, 6.003, 1.549], [2.001, 2.001, 1.549], [-2.001, 2.001, 1.549], [-8.004, 6.003, 3.098], [0.0, 6.003, 3.098], [-4.002, 6.003, 3.098], [-8.004, 10.005, 3.098], [0.0, 2.001, 3.098], [-8.004, 8.004, 4.406], [-4.002, 4.002, 4.406], [-4.002, 8.004, 4.406], [0.0, 0.0, 4.406], [0.0, 4.002, 4.406], [-9.998, 7.987, 5.712], [-2.008, 8.013, 5.719], [-5.997, 7.994, 5.72], [2.007, 3.988, 5.705], [-2.01, 4.008, 5.702], [-1.988, 1.999, 7.234], [-2.059, 6.005, 7.254], [-9.994, 9.991, 7.257], [-5.977, 9.995, 7.272], [-6.008, 6.005, 7.285], [-0.023, 5.984, 8.732], [0.004, 2.003, 8.788], [-7.983, 9.973, 8.803], [-7.991, 6.001, 8.873], [-4.03, 6.006, 8.877], [-4.005, 3.917, 10.074], [-8.005, 11.985, 10.068], [0.015, 4.035, 10.075], [-8.007, 8.018, 10.172], [-4.006, 8.021, 10.202], [-2.013, 3.913, 11.352], [2.018, 4.02, 11.376], [-10.033, 8.053, 11.413], [-1.956, 7.919, 11.481], [-6.016, 8.038, 11.569], [1.51, 2.072, 12.951], [-1.414, 1.979, 12.957], [-2.268, 5.844, 12.962], [-5.786, 5.942, 13.0], [-6.19, 10.133, 13.069], [-8.471, 10.479, 15.156], [-1.678, 4.182, 15.285], [-4.016, 6.438, 15.341], [-7.24, 5.295, 15.355], [1.336, 4.922, 15.336], [-9.293, 7.562, 15.415], [0.442, 1.748, 17.028], [-0.905, 7.117, 17.024], [-6.256, 8.419, 17.061], [-6.971, 11.067, 17.568], [-0.198, 4.453, 17.568], [-5.575, 5.765, 17.596], [2.451, 3.745, 17.58], [-2.915, 5.128, 17.623], [-8.237, 6.399, 17.696], [-2.226, 2.45, 18.425], [-8.925, 9.07, 18.469], [-3.57, 7.76, 18.508], [0.899, 3.337, 19.939], [-5.8, 9.997, 19.971], [-4.465, 4.664, 19.947], [-1.34, 5.53, 19.929], [-0.026, 0.187, 19.948], [-6.69, 6.858, 19.986], [-2.234, 2.402, 21.474], [-8.906, 9.088, 21.494], [-3.575, 7.788, 21.516], [0.417, 1.778, 22.204], [-6.234, 8.427, 22.246], [-0.901, 7.084, 22.203], [-0.235, 4.421, 22.306], [-6.906, 11.081, 22.306], [-5.573, 5.768, 22.338], [-2.899, 5.088, 22.9], [2.435, 3.761, 23.035], [-8.239, 6.438, 23.073]]}, "structure_relaxed_in_r2scan": {"lattice_angstrom": [[4.002, 4.002, 0.0], [-12.006, 8.004, 0.0], [1.683, -3.0, 40.449]], "species": ["Sn", "Sn", "Sn", "Sn", "Sn", "Sn", "Sn", "Sn", "Sn", "V", "V", "V", "V", "V", "V", "Sn", "Sn", "Sn", "P", "P", "P", "P", "V", "P", "V", "In", "In", "In", "In", "In", "P", "P", "P", "P", "P", "Ga", "Ga", "Ga", "Ga", "Ga", "P", "P", "P", "P", "P", "In", "In", "In", "In", "In", "P", "P", "P", "P", "P", "Ga", "Ga", "Ga", "Ga", "Ga", "P", "P", "P", "P", "P", "In", "In", "In", "In", "In", "P", "P", "P", "P", "P", "Ga", "Ga", "Ga", "Ga", "Ga", "P", "P", "P", "P", "P", "In", "In", "In", "In", "In", "P", "P", "P", "P", "P", "Ga", "Ga", "Ga", "Ga", "Ga", "P", "P", "P", "P", "P", "In", "In", "In", "In", "In", "Sn", "Sn", "Sn", "Sn", "Sn", "Sn", "Sn", "Sn", "Sn", "V", "V", "V", "V", "V", "V", "Sn", "Sn", "Sn", "Sn", "Sn", "Sn", "Sn", "Sn", "Sn", "Sn", "Sn", "Sn", "V", "V", "V", "V", "V", "V", "Sn", "Sn", "Sn"], "cartesian_positions_angstrom": [[-0.138, 3.625, -15.957], [2.944, 4.484, -15.939], [-2.482, 5.814, -15.836], [-7.776, 7.179, -15.912], [-6.832, 10.344, -15.869], [-5.532, 4.914, -15.818], [-4.698, 7.966, -14.628], [-9.925, 9.451, -14.287], [-3.228, 2.804, -14.212], [1.404, 4.166, -13.758], [-1.106, 4.764, -13.54], [-9.264, 6.637, -13.623], [-6.803, 6.033, -13.518], [-4.013, 5.433, -13.407], [-8.008, 11.51, -13.214], [-0.516, 2.116, -12.937], [-1.961, 7.406, -12.985], [-7.402, 8.848, -12.84], [-4.417, 9.048, -12.049], [-5.324, 6.8, -11.79], [-2.505, 4.753, -11.596], [2.213, 3.798, -11.546], [-0.23, 4.288, -11.475], [-10.125, 7.654, -11.484], [-7.738, 6.91, -10.999], [-1.934, 2.168, -10.087], [-6.305, 9.457, -9.909], [-10.038, 9.782, -9.941], [-1.987, 6.454, -9.728], [-5.817, 5.25, -9.703], [-8.035, 6.129, -8.523], [0.115, 5.962, -8.381], [-0.026, 1.962, -8.368], [-8.116, 10.019, -8.252], [-3.945, 5.981, -8.194], [-8.054, 8.006, -7.019], [-3.918, 3.956, -6.965], [-4.034, 8.067, -7.064], [-0.038, 0.016, -6.997], [0.052, 3.968, -7.069], [-10.035, 7.996, -5.706], [-2.0, 8.007, -5.74], [-6.022, 8.02, -5.731], [1.989, 4.001, -5.695], [-1.924, 3.989, -5.703], [-6.003, 10.005, -4.164], [-2.001, 6.003, -4.164], [-6.003, 6.003, -4.164], [2.001, 2.001, -4.164], [-2.001, 2.001, -4.164], [-8.004, 6.003, -2.616], [0.0, 6.003, -2.616], [-4.002, 6.003, -2.616], [-8.004, 10.005, -2.616], [0.0, 2.001, -2.616], [-8.004, 8.004, -1.308], [-4.002, 4.002, -1.308], [-4.002, 8.004, -1.308], [0.0, 0.0, -1.308], [0.0, 4.002, -1.308], [-10.005, 8.004, 0.0], [-2.001, 8.004, 0.0], [-6.003, 8.004, 0.0], [2.001, 4.002, 0.0], [-2.001, 4.002, 0.0], [-6.003, 10.005, 1.549], [-2.001, 6.003, 1.549], [-6.003, 6.003, 1.549], [2.001, 2.001, 1.549], [-2.001, 2.001, 1.549], [-8.004, 6.003, 3.098], [0.0, 6.003, 3.098], [-4.002, 6.003, 3.098], [-8.004, 10.005, 3.098], [0.0, 2.001, 3.098], [-8.004, 8.004, 4.406], [-4.002, 4.002, 4.406], [-4.002, 8.004, 4.406], [0.0, 0.0, 4.406], [0.0, 4.002, 4.406], [-10.0, 7.998, 5.714], [-2.009, 8.014, 5.72], [-5.996, 7.996, 5.722], [2.008, 3.995, 5.704], [-2.009, 4.008, 5.704], [-1.983, 2.002, 7.241], [-2.064, 6.005, 7.258], [-9.988, 10.002, 7.262], [-5.973, 10.0, 7.271], [-6.001, 6.004, 7.295], [-0.023, 5.99, 8.728], [0.01, 2.025, 8.794], [-7.977, 9.991, 8.804], [-7.992, 6.012, 8.864], [-4.025, 5.997, 8.886], [-4.006, 3.906, 10.093], [-7.998, 12.005, 10.074], [0.006, 4.056, 10.084], [-8.002, 8.026, 10.168], [-4.008, 8.03, 10.195], [-2.012, 3.893, 11.377], [2.021, 4.069, 11.367], [-10.022, 8.071, 11.419], [-1.969, 7.93, 11.482], [-6.015, 8.054, 11.553], [1.562, 2.119, 12.935], [-1.349, 1.976, 13.005], [-2.392, 5.849, 12.92], [-5.789, 5.961, 12.99], [-6.143, 10.14, 13.069], [-8.468, 10.427, 15.192], [-1.704, 4.216, 15.299], [-4.003, 6.485, 15.335], [-7.282, 5.275, 15.302], [1.294, 4.868, 15.36], [-9.315, 7.577, 15.449], [0.4, 1.719, 17.012], [-0.904, 7.109, 16.97], [-6.293, 8.392, 17.021], [-7.0, 11.024, 17.59], [-0.245, 4.448, 17.604], [-5.602, 5.75, 17.567], [2.414, 3.716, 17.626], [-2.922, 5.131, 17.65], [-8.269, 6.367, 17.7], [-2.262, 2.443, 18.444], [-8.963, 9.029, 18.465], [-3.578, 7.752, 18.471], [0.851, 3.293, 19.969], [-5.817, 9.964, 19.976], [-4.485, 4.653, 19.937], [-1.348, 5.521, 19.951], [-0.071, 0.161, 19.949], [-6.738, 6.839, 19.973], [-2.273, 2.389, 21.477], [-8.946, 9.064, 21.472], [-3.615, 7.744, 21.483], [0.375, 1.721, 22.225], [-6.265, 8.4, 22.23], [-0.936, 7.073, 22.206], [-0.266, 4.389, 22.331], [-6.94, 11.066, 22.299], [-5.607, 5.728, 22.316], [-2.934, 5.059, 22.928], [2.396, 3.736, 23.058], [-8.271, 6.404, 23.057]]}}, {"contact_face": "(001)", "contact_strains_percent": [3.9, -0.8], "area_angstrom2": 80.1, "formula": "Ga20In25P46Sn36V18", "electron_barrier_eV": 1.01, "hole_barrier_eV": 0.72, "interface_energy_J_per_m2": 0.76, "k_mesh": [6, 2, 1], "largest_force_eV_per_angstrom": 0.07, "relaxation_settled": true, "thickest_mixed_layer_angstrom": 0.0, "contact_atoms": 54, "contact_atoms_over_3.6_angstrom_from_the_semiconductors": 36, "structure_from_the_learned_potential": {"lattice_angstrom": [[4.002, 4.002, 0.0], [-12.006, 8.004, 0.0], [-0.114, 2.643, 40.355]], "species": ["Sn", "Sn", "Sn", "Sn", "Sn", "Sn", "Sn", "Sn", "Sn", "V", "V", "V", "V", "V", "V", "Sn", "Sn", "Sn", "P", "P", "P", "P", "P", "P", "In", "In", "In", "In", "In", "P", "P", "P", "P", "P", "Ga", "Ga", "Ga", "Ga", "Ga", "P", "P", "P", "P", "P", "In", "In", "In", "In", "In", "P", "P", "P", "P", "P", "Ga", "Ga", "Ga", "Ga", "Ga", "P", "P", "P", "P", "P", "In", "In", "In", "In", "In", "P", "P", "P", "P", "P", "Ga", "Ga", "Ga", "Ga", "Ga", "P", "P", "P", "P", "P", "In", "In", "In", "In", "In", "P", "P", "P", "P", "P", "Ga", "Ga", "Ga", "Ga", "Ga", "P", "P", "P", "P", "P", "In", "In", "In", "In", "In", "Sn", "Sn", "Sn", "Sn", "Sn", "Sn", "Sn", "Sn", "Sn", "V", "V", "V", "V", "V", "V", "Sn", "Sn", "Sn", "Sn", "Sn", "Sn", "Sn", "Sn", "Sn", "Sn", "Sn", "Sn", "V", "V", "V", "V", "V", "V", "Sn", "Sn", "Sn"], "cartesian_positions_angstrom": [[-1.212, 2.992, -15.835], [-5.597, 7.408, -15.86], [-10.923, 8.714, -15.827], [-2.547, 8.27, -15.856], [-7.875, 9.626, -15.798], [-0.268, 6.113, -15.79], [1.931, 3.862, -14.567], [-3.346, 5.199, -14.482], [-8.773, 6.501, -14.446], [-6.076, 5.821, -13.609], [-4.062, 7.836, -13.447], [-0.752, 4.504, -13.439], [-2.719, 2.531, -13.415], [-7.392, 11.209, -13.414], [-9.43, 9.169, -13.389], [-0.066, 1.861, -13.028], [-6.743, 8.485, -12.86], [-1.396, 7.212, -12.688], [-4.417, 6.028, -11.958], [-7.695, 5.571, -11.922], [2.768, 3.073, -11.907], [1.093, 4.665, -11.886], [-2.456, 4.255, -11.725], [-9.723, 7.46, -11.67], [-2.026, 6.355, -9.931], [-2.19, 2.267, -9.948], [-9.854, 9.547, -9.925], [-6.038, 6.474, -9.867], [-5.95, 9.505, -9.83], [-0.013, 1.981, -8.561], [-3.993, 6.049, -8.301], [-7.968, 9.94, -8.293], [-0.064, 6.054, -8.291], [-7.996, 6.001, -8.253], [-8.027, 7.983, -6.946], [-3.98, 4.049, -6.993], [-3.961, 8.007, -6.968], [-0.05, 0.01, -7.111], [0.024, 3.98, -7.108], [-10.069, 8.013, -5.728], [-1.967, 8.01, -5.681], [-5.993, 8.001, -5.689], [1.992, 3.998, -5.756], [-1.954, 3.99, -5.739], [-6.003, 10.005, -4.164], [-2.001, 6.003, -4.164], [-6.003, 6.003, -4.164], [2.001, 2.001, -4.164], [-2.001, 2.001, -4.164], [-8.004, 6.003, -2.616], [0.0, 6.003, -2.616], [-4.002, 6.003, -2.616], [-8.004, 10.005, -2.616], [0.0, 2.001, -2.616], [-8.004, 8.004, -1.308], [-4.002, 4.002, -1.308], [-4.002, 8.004, -1.308], [0.0, 0.0, -1.308], [0.0, 4.002, -1.308], [-10.005, 8.004, 0.0], [-2.001, 8.004, 0.0], [-6.003, 8.004, 0.0], [2.001, 4.002, 0.0], [-2.001, 4.002, 0.0], [-6.003, 10.005, 1.549], [-2.001, 6.003, 1.549], [-6.003, 6.003, 1.549], [2.001, 2.001, 1.549], [-2.001, 2.001, 1.549], [-8.004, 6.003, 3.098], [0.0, 6.003, 3.098], [-4.002, 6.003, 3.098], [-8.004, 10.005, 3.098], [0.0, 2.001, 3.098], [-8.004, 8.004, 4.406], [-4.002, 4.002, 4.406], [-4.002, 8.004, 4.406], [0.0, 0.0, 4.406], [0.0, 4.002, 4.406], [-10.008, 8.015, 5.717], [-1.997, 7.978, 5.707], [-6.006, 8.004, 5.705], [2.0, 4.007, 5.718], [-1.995, 3.986, 5.715], [-6.016, 5.989, 7.233], [-6.007, 10.008, 7.254], [1.984, 2.016, 7.275], [-1.987, 5.979, 7.271], [-1.994, 1.998, 7.285], [-4.016, 5.955, 8.77], [-8.005, 5.969, 8.785], [-8.012, 10.038, 8.804], [0.014, 5.98, 8.849], [-0.004, 2.022, 8.874], [-7.992, 8.005, 10.041], [-3.995, 7.935, 10.074], [-4.042, 3.996, 10.125], [-11.976, 8.015, 10.156], [-0.017, 4.015, 10.204], [-6.009, 7.972, 11.352], [-9.939, 7.947, 11.417], [-2.035, 7.946, 11.432], [-2.07, 4.094, 11.473], [2.041, 3.98, 11.535], [-6.521, 5.996, 12.9], [-5.441, 9.896, 12.941], [-2.096, 2.073, 12.956], [-9.504, 9.916, 12.967], [-2.425, 6.061, 13.178], [-4.762, 7.207, 15.097], [-7.37, 9.746, 15.104], [0.073, 5.976, 15.136], [-0.628, 2.907, 15.285], [-5.853, 4.318, 15.381], [-10.529, 8.786, 15.401], [2.472, 3.825, 16.986], [-2.85, 5.124, 16.988], [-8.148, 6.515, 16.974], [-0.17, 4.531, 17.482], [-6.895, 11.107, 17.504], [-2.295, 2.412, 17.551], [-8.756, 9.226, 17.549], [-5.437, 5.913, 17.56], [-3.559, 7.785, 17.58], [-6.153, 8.513, 18.345], [-0.886, 7.177, 18.398], [0.47, 1.825, 18.394], [-7.044, 5.392, 19.86], [-1.708, 4.016, 19.859], [-8.38, 10.708, 19.895], [-3.963, 6.279, 19.902], [1.33, 4.94, 19.889], [-9.324, 7.63, 19.848], [-0.855, 7.158, 21.418], [0.496, 1.82, 21.416], [-6.183, 8.499, 21.402], [-2.852, 5.154, 22.156], [2.486, 3.824, 22.163], [-8.193, 6.503, 22.136], [-5.508, 5.821, 22.237], [-0.185, 4.488, 22.247], [-6.855, 11.173, 22.241], [-3.52, 7.835, 22.891], [-2.182, 2.487, 22.859], [-8.84, 9.158, 22.909]]}, "structure_relaxed_in_r2scan": {"lattice_angstrom": [[4.002, 4.002, 0.0], [-12.006, 8.004, 0.0], [-0.121, 2.702, 40.485]], "species": ["Sn", "Sn", "Sn", "Sn", "Sn", "Sn", "Sn", "Sn", "Sn", "V", "V", "V", "V", "V", "V", "Sn", "Sn", "Sn", "P", "P", "P", "P", "P", "P", "In", "In", "In", "In", "In", "P", "P", "P", "P", "P", "Ga", "Ga", "Ga", "Ga", "Ga", "P", "P", "P", "P", "P", "In", "In", "In", "In", "In", "P", "P", "P", "P", "P", "Ga", "Ga", "Ga", "Ga", "Ga", "P", "P", "P", "P", "P", "In", "In", "In", "In", "In", "P", "P", "P", "P", "P", "Ga", "Ga", "Ga", "Ga", "Ga", "P", "P", "P", "P", "P", "In", "In", "In", "In", "In", "P", "P", "P", "P", "P", "Ga", "Ga", "Ga", "Ga", "Ga", "P", "P", "P", "P", "P", "In", "In", "In", "In", "In", "Sn", "Sn", "Sn", "Sn", "Sn", "Sn", "Sn", "Sn", "Sn", "V", "V", "V", "V", "V", "V", "Sn", "Sn", "Sn", "Sn", "Sn", "Sn", "Sn", "Sn", "Sn", "Sn", "Sn", "Sn", "V", "V", "V", "V", "V", "V", "Sn", "Sn", "Sn"], "cartesian_positions_angstrom": [[-1.203, 3.041, -15.942], [-5.581, 7.403, -15.967], [-10.897, 8.69, -15.93], [-2.538, 8.291, -15.947], [-7.885, 9.658, -15.905], [-0.248, 6.114, -15.884], [1.935, 3.883, -14.626], [-3.312, 5.229, -14.541], [-8.794, 6.491, -14.496], [-6.044, 5.841, -13.698], [-4.044, 7.851, -13.555], [-0.72, 4.559, -13.532], [-2.721, 2.55, -13.522], [-7.415, 11.184, -13.5], [-9.401, 9.189, -13.483], [-0.058, 1.878, -13.173], [-6.738, 8.468, -12.886], [-1.372, 7.257, -12.588], [-4.39, 6.058, -11.994], [-7.643, 5.604, -11.973], [2.751, 3.076, -11.917], [1.119, 4.71, -11.906], [-2.46, 4.288, -11.779], [-9.696, 7.459, -11.709], [-2.011, 6.402, -9.886], [-2.197, 2.274, -9.951], [-9.868, 9.544, -9.939], [-6.025, 6.437, -9.859], [-5.964, 9.454, -9.868], [-0.019, 1.98, -8.566], [-3.992, 6.036, -8.294], [-7.967, 9.93, -8.317], [-0.054, 6.053, -8.274], [-8.012, 5.996, -8.277], [-8.041, 7.978, -6.961], [-3.979, 4.041, -6.976], [-3.972, 8.01, -6.972], [-0.051, -0.0, -7.117], [0.025, 3.968, -7.1], [-10.075, 8.014, -5.728], [-1.978, 8.012, -5.679], [-6.005, 7.999, -5.69], [1.995, 3.996, -5.753], [-1.953, 3.99, -5.73], [-6.003, 10.005, -4.164], [-2.001, 6.003, -4.164], [-6.003, 6.003, -4.164], [2.001, 2.001, -4.164], [-2.001, 2.001, -4.164], [-8.004, 6.003, -2.616], [0.0, 6.003, -2.616], [-4.002, 6.003, -2.616], [-8.004, 10.005, -2.616], [0.0, 2.001, -2.616], [-8.004, 8.004, -1.308], [-4.002, 4.002, -1.308], [-4.002, 8.004, -1.308], [0.0, 0.0, -1.308], [0.0, 4.002, -1.308], [-10.005, 8.004, 0.0], [-2.001, 8.004, 0.0], [-6.003, 8.004, 0.0], [2.001, 4.002, 0.0], [-2.001, 4.002, 0.0], [-6.003, 10.005, 1.549], [-2.001, 6.003, 1.549], [-6.003, 6.003, 1.549], [2.001, 2.001, 1.549], [-2.001, 2.001, 1.549], [-8.004, 6.003, 3.098], [0.0, 6.003, 3.098], [-4.002, 6.003, 3.098], [-8.004, 10.005, 3.098], [0.0, 2.001, 3.098], [-8.004, 8.004, 4.406], [-4.002, 4.002, 4.406], [-4.002, 8.004, 4.406], [0.0, 0.0, 4.406], [0.0, 4.002, 4.406], [-10.006, 8.007, 5.716], [-2.0, 7.972, 5.709], [-6.007, 8.0, 5.705], [2.0, 4.0, 5.717], [-1.997, 3.98, 5.713], [-6.015, 5.983, 7.233], [-5.998, 10.0, 7.259], [1.997, 2.005, 7.272], [-1.994, 5.968, 7.273], [-1.998, 1.99, 7.281], [-4.024, 5.939, 8.774], [-7.997, 5.956, 8.794], [-8.001, 10.024, 8.808], [0.009, 5.961, 8.84], [0.002, 2.007, 8.851], [-7.976, 7.992, 10.053], [-3.987, 7.915, 10.088], [-4.054, 3.967, 10.126], [-11.977, 8.014, 10.145], [-0.02, 3.986, 10.193], [-5.998, 7.965, 11.376], [-9.941, 7.963, 11.408], [-2.039, 7.884, 11.452], [-2.072, 4.102, 11.449], [2.047, 3.984, 11.533], [-6.476, 5.959, 12.897], [-5.404, 9.928, 12.922], [-2.148, 2.089, 12.932], [-9.444, 9.923, 12.949], [-2.532, 5.995, 13.238], [-4.845, 7.336, 15.196], [-7.293, 9.728, 15.171], [0.063, 6.068, 15.175], [-0.687, 2.957, 15.276], [-5.876, 4.417, 15.386], [-10.51, 8.908, 15.437], [2.481, 3.897, 17.004], [-2.88, 5.23, 16.857], [-8.131, 6.596, 16.972], [-0.218, 4.559, 17.5], [-6.832, 11.222, 17.537], [-2.25, 2.543, 17.544], [-8.784, 9.25, 17.563], [-5.462, 5.95, 17.627], [-3.497, 7.926, 17.632], [-6.138, 8.593, 18.331], [-0.861, 7.23, 18.415], [0.472, 1.902, 18.442], [-7.027, 5.454, 19.935], [-1.699, 4.118, 19.884], [-8.36, 10.757, 19.918], [-3.961, 6.337, 19.927], [1.315, 5.021, 19.902], [-9.335, 7.696, 19.909], [-0.835, 7.225, 21.432], [0.492, 1.891, 21.405], [-6.184, 8.569, 21.451], [-2.836, 5.223, 22.203], [2.489, 3.892, 22.195], [-8.185, 6.572, 22.185], [-5.497, 5.887, 22.282], [-0.174, 4.552, 22.286], [-6.86, 11.247, 22.276], [-3.511, 7.902, 22.921], [-2.174, 2.554, 22.932], [-8.85, 9.228, 22.959]]}}], "notes_on_the_results": {"notes": ["along (001) this ordered alloy is a stack of pure planes, and the search tried only three of each face's four endings, so which parent compound's layer meets the contact, and a surplus of up to a plane, may come from that limit or from only a slight preference"]}, "run_times": ["structure search with the learned potential PET-MAD, 2 runs (145 to 146 atoms): 485 to 841 s each on 16 vCPUs (AMD EPYC, Intel Xeon).", "r²SCAN relaxation in our DFT code, 2 runs (145 to 146 atoms): 247 to 379 s each on 16 vCPUs (AMD EPYC).", "r²SCAN single point in our DFT code (146 atoms): 1,058 s on 16 vCPUs (AMD EPYC).", "r²SCAN single point in our DFT code (145 atoms): 226 s on 16 vCPUs (AMD EPYC)."]}